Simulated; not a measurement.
{"formula": "TlPdAuCl6", "space_group": "Cm", "property": "refractive index and optical absorption", "method": {"name": "r²SCAN+rVV10 by independent particles, moved to HSE06's gap, without excitons, local fields, phonons or spin–orbit coupling", "program": "dft", "known_error": "In our tests on 54 crystals with direct gaps over 1.2 eV, it missed the refractive index measured below the gap by 3% on average, while Abbe numbers were about a quarter too high, and absorption near the edge was often only half the measured."}, "notes": ["The onsets share the error of HSE06's gap. We have no test on such crystals, and in our tests on nine compounds of Pd, Pt or Ir without moments, none an oxide, fluoride or chloride, HSE06 missed the measured gap by 0.3 eV on average, either way.", "In our tests on five halides of Tl or Pb, HSE06's gap with the coupling was 0.4 to 1.0 eV narrower than the measured one.", "Coordinates of k are in the reciprocal axes of the conventional cell."], "caution": "Some of these results are doubtful; see the notes after them.", "values": {"refractive_index_at_long_wavelengths": 2.22, "electronic_permittivity": 4.94, "refractive_index_at_589_nm": 1.95, "refractive_index_at_589_nm_by_polarisation": {"at 42° from a": 1.58, "along b": 1.94, "at 44° from c": 2.27}, "birefringence_at_long_wavelengths": 0.523, "birefringence_at_589_nm": 0.693, "abbe_number": null, "onset_of_direct_absorption_at_1_per_μm_eV": 1.37, "onset_above_band_gap_eV": 0.02, "onset_of_direct_absorption_at_10_per_μm_eV": 1.44, "direct_absorption_at_589_nm_per_μm": 4.7, "efficiency_of_an_ideal_solar_cell_0.5_μm_thick_by_direct_absorption_percent": 32.0}, "structure": {"cell": {"a": 7.643, "b": 6.851, "c": 9.705, "beta": 92.62}, "sites": [["Tl", "2a", 0, 0, 0], ["Pd", "2a", 0.3878, 0, 0.32], ["Au", "2a", 0.6101, 0, 0.6336], ["Cl", "4b", 0.0024, 0.2663, 0.4769], ["Cl", "4b", 0.212, 0.2617, 0.7808], ["Cl", "4b", 0.2749, 0.2384, 0.1796]], "relaxed_in": "r²SCAN+rVV10", "starting_structure": "a calculated one from the Alexandria database"}, "ground_state": {"method": "r²SCAN+rVV10", "program": "dft", "energy_above_hull_meV_per_atom": 71, "magnetic_order": "none"}, "notes_on_the_results": {"notes": ["Every transition is moved up by 0.80 eV, which makes the least direct gap 1.37 eV, as in HSE06. That is also its band gap, to within 0.02 eV.", "The transition across r²SCAN+rVV10's least direct gap, at the zone-boundary point k = (0.5, 0.5, −0.5), is weak: its Kane energy 2|p|²/m is 0.06 eV, as a mean over polarisations. No transition at that point up to 3.0 eV higher has a mean Kane energy of 1 eV. But absorption is strong just above that gap, so the transition across the least direct gap doesn't describe the edge.", "Some polarisation reaches 1 per μm at 1.37 eV, and at 1.71 eV all of them do, a spread of 0.33 eV. The first polarisation lies at 18° from c and the last at 21° from a, 90° apart.", "Up to 8 eV, the mean ε₂, smoothed by 0.1 eV, has peaks of 3.1 at 1.5 eV, 1.9 at 3.1 eV, 3.3 at 4.3 eV and 6.0 at 5.5 eV.", "Light of 589 nm lies above the direct gap, so the index there is the real part of a complex one, which we haven't tested and which can change fast with the wavelength. The mean index rises by 0.3021 from 656 to 486 nm, for an Abbe number of 3.1, which doesn't count, since the crystal absorbs at or near those wavelengths.", "Sunlight (AM1.5G) offers 34.4 mA/cm² above the band gap of 1.36 eV, of which a film 500 nm thick on a mirror, with no reflection at its front, absorbs 32.7. With only the radiative loss of a perfect absorber with that gap, a film's efficiency would be 32.0%. That is as uncertain as the absorption near the edge.", "The shift exceeds the gap that it corrects, so the strength of the absorption near the edge is uncertain. If p, d or f levels of Tl and Au form a band edge, spin–orbit coupling mixes them, which can brighten a weak or forbidden transition, though not one that parity forbids, and can shrink the spread between polarisations.", "Spin–orbit coupling, which is left out, widens the least direct gap by 0.06 eV, and may move the onsets by as much.", "The remaining notes are on the crystal's structure and ground state.", "In our tests on compounds of Rh, Ir, Pd, Pt or Au with oxygen or a halogen, so narrow a gap in r²SCAN+rVV10 was typically 45 to 65% narrower than HSE06's, which may itself be too wide."]}, "run_times": {"this_property": ["HSE06 single point with band energies (9 atoms, 75 k-points, bands at 6 k-points): 32 s on 16 vCPUs (Intel Xeon).", "r²SCAN+rVV10 single point with independent-particle optics (9 atoms, 147 k-points, 97 bands, k·p interpolation between the k-points): 82 s on 4 vCPUs (Intel Xeon).", "r²SCAN+rVV10 single point with independent-particle optics (9 atoms, 147 k-points, 1 k-point for the optics, 20 empty bands): 56 s on 4 vCPUs (Intel Xeon).", "Together these used 18 vCPU-minutes."]}}